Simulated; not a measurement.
{"formula": "HgIn4P4S", "space_group": "R3m", "property": "Raman spectrum", "method": {"name": "harmonic modes at Γ, from force constants by displacements in r²SCAN+rVV10, and Born charges and Raman tensors by perturbation theory in r²SCAN, with Placzek's formula for a powder's areas at 532 nm and 300 K, off resonance", "program": "The DFT code, with our own scripts for the modes, their symmetries and their areas", "known_error": "In our tests on 40 insulators, half of 110 measured Raman lines were met within 1.4%, and nine in ten within 7%; the line of largest area was the one that is measured strongest in 8 of 10 crystals (whose spectra we took from memory), and no efficiency was set against a measured one."}, "notes": ["Strongest means of largest area. Widths aren't calculated, and a narrow line may stand taller.", "Only a few kinds of bond are examined in naming a mode's motion, so it may also stretch others.", "Polar modes are given at their transverse frequencies, with only the Raman area that is scattered within about 15 cm⁻¹ of those. Their longitudinal and oblique waves scatter at other frequencies, and are left out of the lines, the total and the shares.", "The values leave out spin–orbit coupling.", "The remaining notes are on the crystal's structure and ground state.", "Without spin–orbit coupling, a narrow gap in r²SCAN+rVV10 of a compound of Sb, Te, Hg or Tl can be too wide as well as too narrow."], "caution": "Some of these results are doubtful; see the notes after them.", "values": {"lines_allowed_by_symmetry": 18, "strongest_line_cm-1": 167, "strongest_line_percent_of_area": 39, "strongest_line_efficiency_1e-9_per_cm_per_sr": 2100, "total_efficiency_1e-9_per_cm_per_sr": 5500, "lines": [{"frequency_cm-1": 22, "symmetry": "E", "area_percent_of_strongest": null, "kinetic_energy_and_motion": "Hg 69%, In 22%"}, {"frequency_cm-1": 36, "symmetry": "E", "area_percent_of_strongest": null, "kinetic_energy_and_motion": "In 81%, P 19%"}, {"frequency_cm-1": 44, "symmetry": "E", "area_percent_of_strongest": null, "kinetic_energy_and_motion": "In 81%, P 19%"}, {"frequency_cm-1": 52, "symmetry": "E", "area_percent_of_strongest": "<1", "kinetic_energy_and_motion": "In 82%, P 18%"}, {"frequency_cm-1": 81, "symmetry": "A1", "area_percent_of_strongest": 43, "kinetic_energy_and_motion": "Hg 51%, In 37%"}, {"frequency_cm-1": 96, "symmetry": "A1", "area_percent_of_strongest": 2, "kinetic_energy_and_motion": "In 82%"}, {"frequency_cm-1": 136, "symmetry": "A1", "area_percent_of_strongest": 21, "kinetic_energy_and_motion": "In 74%, Hg 18%"}, {"frequency_cm-1": 156, "symmetry": "A1", "area_percent_of_strongest": "<1", "kinetic_energy_and_motion": "In 95%"}, {"frequency_cm-1": 167, "symmetry": "E", "area_percent_of_strongest": 100, "kinetic_energy_and_motion": "S 92%"}, {"frequency_cm-1": 288, "symmetry": "A1", "area_percent_of_strongest": 21, "kinetic_energy_and_motion": "P 50%, S 28%, In 20%"}, {"frequency_cm-1": 304, "symmetry": "E", "area_percent_of_strongest": 31, "kinetic_energy_and_motion": "P 80%, In 20%"}, {"frequency_cm-1": 307, "symmetry": "E", "area_percent_of_strongest": "<1", "kinetic_energy_and_motion": "P 81%, In 19%"}, {"frequency_cm-1": 310, "symmetry": "E", "area_percent_of_strongest": 4, "kinetic_energy_and_motion": "P 81%, In 19%"}, {"frequency_cm-1": 312, "symmetry": "E", "area_percent_of_strongest": 3, "kinetic_energy_and_motion": "P 82%, In 18%"}, {"frequency_cm-1": 328, "symmetry": "A1", "area_percent_of_strongest": 9, "kinetic_energy_and_motion": "P 84%"}, {"frequency_cm-1": 333, "symmetry": "A1", "area_percent_of_strongest": 2, "kinetic_energy_and_motion": "P 90%"}, {"frequency_cm-1": 334, "symmetry": "A1", "area_percent_of_strongest": 5, "kinetic_energy_and_motion": "P 88%"}, {"frequency_cm-1": 341, "symmetry": "A1", "area_percent_of_strongest": 16, "kinetic_energy_and_motion": "S 46%, P 42%; stretches In–S and Hg–P"}], "optical_modes_by_where_symmetry_allows_them": {"Raman and infrared": "9A1 + 9E"}, "mean_electronic_permittivity": 9.48}, "structure": {"cell": {"a": 4.158, "c": 51.099}, "sites": [["Hg", "3a", 0, 0, 0], ["In", "3a", 0, 0, 0.1974], ["In", "3a", 0, 0, 0.3976], ["In", "3a", 0, 0, 0.5969], ["In", "3a", 0, 0, 0.7975], ["P", "3a", 0, 0, 0.0481], ["P", "3a", 0, 0, 0.2474], ["P", "3a", 0, 0, 0.4477], ["P", "3a", 0, 0, 0.8475], ["S", "3a", 0, 0, 0.6455]], "relaxed_in": "r²SCAN+rVV10", "starting_structure": "a calculated one, made by putting other elements into a structure from the Materials Project or the Crystallography Open Database and relaxing it with the learned potential PET-OMat"}, "ground_state": {"method": "r²SCAN+rVV10", "program": "dft", "energy_above_hull_meV_per_atom": 26, "magnetic_order": "none"}, "notes_on_the_results": {"notes": ["Its lines under 50 cm⁻¹ aren't counted among the strongest, in the shares or in the efficiencies. They lie close to the laser's own line, and their areas go nearly as the inverse square of an unsure frequency. As calculated, and in percent of the strongest line above 50 cm⁻¹, those areas are 234 at 22, 7 at 36 and 19 at 44 cm⁻¹.", "For the three strongest lines above 50 cm⁻¹, the sites with at least 15% of the kinetic energy are: S (92%) in the E line at 167 cm⁻¹; Hg (51%) and In1 (23%) in the A1 line at 81 cm⁻¹; P3 (40%) and P4 (34%) in the E line at 304 cm⁻¹. An element's sites are numbered in the structure's order.", "With a least direct gap of only 0.77 eV in r²SCAN+rVV10, the Raman strengths are rough, and in our test a gap of 1.2 eV gave ZnO the wrong strongest line. They grow fast as a gap narrows, so any error in the gap shows in them, and a laser of 2.33 eV that is near the real gap, or above it, gives other strengths, by resonance.", "A separate calculation of its harmonic spectrum, by frozen waves, found no imaginary mode at its own wavevectors."]}, "run_times": {"this_property": ["r²SCAN+rVV10 finite-difference Γ-point phonons with their ground state (10 atoms, 196 k-points): 78 s on 16 vCPUs (AMD EPYC).", "r²SCAN DFPT permittivity and Born charges with their ground state (10 atoms, 196 k-points, further k-points of its own for the field's response): 1.8 min on 16 vCPUs (AMD EPYC).", "r²SCAN DFPT Raman tensors and χ⁽²⁾ with their ground state (10 atoms, 49 k-points, 392-point k-mesh for the density and further k-points of its own for the field's response): 15 min on 16 vCPUs (AMD EPYC).", "Together these used 4.8 vCPU-hours."]}}